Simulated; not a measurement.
{"formula": "SrPtTeO6", "space_group": "P312", "property": "relaxed structure and formation energy", "method": {"name": "r²SCAN", "program": "dft", "known_error": "On oxides and halides in our tests, it missed measured formation enthalpies by 0.07 eV per atom and volumes by 1% on average. Its competing phases and elements may have used one too. Put on one zero, their energies agreed within 0.13 meV per atom in nine of ten, but about one magnetic run in fifty ended in another state."}, "notes": ["A learned potential took the relaxation's first steps, and DFT finished it. No distortion of lower symmetry was looked for, except any that an order of spins or orbitals brings, so the crystal may be unstable against one.", "The values with spin–orbit coupling rest on a further run, with no atom moved. All the others leave it out.", "The hull is built from a list of measured and predicted phases of these elements, in the same method. Most of those were relaxed by a learned potential and then loosely by DFT, which in a few left the potential's cell as it was.", "In our tests the cohesive energies of 22 transition metals missed by 0.4 eV per atom on average, and a compound carries its elements' errors in proportion.", "The formation energy is relative to fcc Sr (ferromagnetic in r²SCAN, unlike the real metal; the moments lower that metal by about 8 meV per Sr atom), fcc Pt, trigonal Te and O₂ molecules.", "Our list of phases has no other structure of this formula, so none was compared.", "In our tests on compounds of Rh, Ir, Pd, Pt or Au with oxygen or a halogen, the gap in r²SCAN was typically 30 to 50% narrower than HSE06's, which may itself be too wide."], "structure": {"cell": {"a": 5.232, "c": 5.404}, "sites": [["Sr", "1a", 0, 0, 0], ["Pt", "1d", "1/3", "2/3", 0.5], ["Te", "1f", "2/3", "1/3", 0.5], ["O", "6l", 0.3734, 0.01, 0.6998]], "relaxed_in": "r²SCAN", "before_relaxation": {"source": "a calculated one, made by putting other elements into a structure from the Materials Project or the Crystallography Open Database and relaxing it with the learned potential PET-OMat", "space_group": "P312", "cell": {"a": 5.295, "c": 5.449}, "sites": [["Sr", "1a", 0, 0, 0], ["Pt", "1d", "1/3", "2/3", 0.5], ["Te", "1f", "2/3", "1/3", 0.5], ["O", "6l", 0.3731, 0.0077, 0.701]]}}, "values": {"formation_energy_eV_per_atom": -1.572, "energy_above_hull_meV_per_atom": 0, "cohesive_energy_eV_per_atom": 4.55, "band_gap_eV": 2.72, "gap_is_direct": false, "least_direct_gap_eV": 2.82, "density_g_per_cm3": 6.56, "volume_Å3_per_atom": 14.23, "magnetic_order": "none", "formation_energy_with_spin_orbit_eV_per_atom": -1.576, "band_gap_with_spin_orbit_eV": 2.62, "least_direct_gap_with_spin_orbit_eV": 2.62, "dimensions_of_bonding": 3, "is_polar": false, "nearest_neighbours_Å": {"Te–O": 1.95, "Pt–O": 2.01, "Sr–O": 2.52}, "neighbours": {"Sr": "6 O at 2.52 Å [SrO₆ octahedron, angles 83 to 98°]", "Pt": "6 O at 2.01 Å [PtO₆ octahedron, angles 79 to 94°]", "Te": "6 O at 1.95 Å [TeO₆ octahedron, angles 82 to 94°]", "O": "1 Te at 1.95 Å, 1 Pt at 2.01 Å (Te–O–Pt 99°) and 1 Sr at 2.52 Å"}, "lowest_mixture_of_other_formulas": [{"formula": "SrTeO4", "space_group": "Pbcn", "share_of_atoms": 0.667, "formation_energy_eV_per_atom": -1.962, "structure_is_from": "the Materials Project"}, {"formula": "PtO2", "space_group": "Pnnm", "share_of_atoms": 0.333, "formation_energy_eV_per_atom": -0.625, "structure_is_from": "the Materials Project"}], "energy_above_that_mixture_meV_per_atom": -56}, "notes_on_the_results": {"notes": ["Through its 6 O, Sr shares corners with 6 Pt and 6 Te. Through its 6 O, Pt shares edges with 3 Te, and corners with 6 Sr. Through its 6 O, Te shares edges with 3 Pt, and corners with 6 Sr.", "The relaxed crystal is itself among the listed phases, one from Alexandria.", "No moments survive from a start with parallel spins.", "The band gap is indirect, from M to a point near k = (0.66, −0.33, 0.22). The least direct gap lies at a point near k = (0.66, −0.33, 0.03). Here k is in the reciprocal axes of the conventional cell."]}, "run_times": {"relaxation_and_ground_state": ["The learned potential PET-MAD, first guess at the structure, which DFT may not use (9 atoms): 15 s on 4 vCPUs (Intel Xeon).", "r²SCAN single point, 3 runs (9 atoms): from 8 s (4×4×4 k-mesh) to 12 s (7×7×7 k-mesh) on 4 vCPUs (AMD EPYC), summing to 32 s.", "r²SCAN relaxation (9 atoms, 81 k-points, 5 steps): 9 s on 4 vCPUs (AMD EPYC).", "r²SCAN single point with band energies, 3 runs (9 atoms, 81 k-points): from 12 s (bands at 30 k-points) to 17 s (bands at 67 k-points) on 4 vCPUs (AMD EPYC), summing to 41 s.", "r²SCAN+SOC single point with band energies (9 atoms, 4×4×4 k-mesh, bands at 11 k-points): 20 s on 4 vCPUs (AMD EPYC).", "Together these used 7.8 vCPU-minutes."]}}